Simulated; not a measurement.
{"subject": "Segregation of Cl in place of Si to the (114)[1-10] symmetric tilt boundary of MoSi2 (C11b)", "series": ["Guests in place of Si at the (114)[1-10] symmetric tilt boundary of MoSi2 (C11b), in which the guest changes", "Cl in place of Si at the grain boundaries of MoSi2 (C11b), in which the boundary changes"], "method": "Plane-wave PAW r²SCAN, at a cutoff of 450 eV, with no spin–orbit coupling, zero-point energy or entropy. The periodic cell has 144 sites and one guest for every 0.81 nm² of the boundary, 9.1 Å from its images. Its size is fixed, and its second boundary, whose atoms are held, is 12.0 Å away. The learned potential PET-MAD proposed forms at the boundary from 63 starts. r²SCAN relaxed 7 of those forms, mostly the likeliest to be lowest. The perfect crystal, in a cell of 81 sites, was searched likewise. Throughout, the perfect crystal included, the guest replaces one Si atom. It may prefer another sort of site, which isn't compared here. A guest beside a vacancy wasn't tried, and a large one may lie lower there. Relaxations ran to 0.015 eV/Å, looser than the program's default, on 4 k-points with a Gaussian smearing of 0.25 eV. Each energy is a single point on 29 k-points, at a smearing of 0.15 eV, with a search for lower electronic states, extrapolated to no smearing. In those the program solves a few k-points and interpolates to the rest, which isn't its default, and the search's trials take a coarser mesh. The other cells' meshes are about as dense. The other methods are such single points on r²SCAN's lowest structures, scaled to their own volume of MoSi2: PBEsol (390 eV, lengths × 0.9978) and RPBE (390 eV, lengths × 1.0101). Neighbours are an element's atoms up to 1.25 times as far as its nearest. A segregation energy is a form's energy less that of the guest's lowest form in the perfect crystal, so a negative one means that the boundary binds it. The perfect crystal's lowest form was also relaxed in r²SCAN in a cell of 432 sites. That changes its lowest energy by +0.02 eV in r²SCAN, +0.01 eV in PBEsol and +0.02 eV in RPBE, and the segregation energies count from there. Whether the guest would dissolve or precipitate isn't tested.", "known_errors": "In our tests on 6 cases in conducting compounds, twice the area moved the lowest segregation energy by 0.03 eV on average (3% of the mean size, and at most 0.05 eV), and the change in the work of separation by 0.02 eV on average (2% of the mean size, and at most 0.03 eV). Harder searches on other potentials found a form over 0.05 eV lower, in the bulk or at the boundary, in 1 of 20 random cases, and on the faces in 1 of 20. The wider cells were of NiAl, RuAl and TiN, the searches were in those, ZrN and TaN, and neither had a silicide or an antisite. In MoSi2 and WSi2 a defect's energy can converge slowly with the cell's size. So a weak binding's sign may differ at a lower coverage. ", "lab_check": "Too few measurements could be compared to pass or fail our segregation energies in conducting compounds. Against the only one, a loosely measured free energy in NiAl, r²SCAN bound the guest too strongly, by 438% of the measured size.", "clean_boundary": {"method": "r²SCAN", "crystal": "C11b", "disorientation_deg": 81.73, "energy_J_m2": 1.927, "excess_volume_A": 0.18, "work_of_separation_J_m2": 3.55, "roomiest_hole_radius_A": 2.0, "roomiest_hole_radius_in_the_bulk_A": 1.73, "repeat_in_coincidence_cells": 1, "found_by": "A search of 1,201 trials on interatomic potentials, ranked by the learned PET-MAD, varied the grains' slide, the boundary's number of atoms and its repeat, at the crystal's composition. r²SCAN relaxed the lowest candidates, and this is the lowest of those that ended soundly, or the simplest that ties with it."}, "in_the_perfect_crystal": [{"form": "in place of Si", "r²SCAN": {"site_without_the_guest": {"neighbours": "9 Si at a mean 2.88 Å and 5 Mo at a mean 2.60 Å", "Voronoi_volume_A3": 13.4}, "guest_to_neighbours_A": {"Mo": [2.45, 2.73, 2.73, 2.73, 2.73], "Si": [2.66, 2.66, 2.66, 2.66, 2.79, 3.2, 3.2, 3.2, 3.21]}, "guest_Voronoi_volume_A3": 14.3, "largest_move_of_the_host_A": 0.12, "guest_Bader_charge_e": -0.69}}], "at_the_boundary": [{"form": "in place of Si, 1.0 Å from the plane (the roomiest site)", "such_places_per_nm2": 3.69, "r²SCAN": {"site_without_the_guest": {"neighbours": "3 Si at a mean 2.56 Å and 5 Mo at a mean 2.65 Å", "Voronoi_volume_A3": 14.9}, "guest_off_that_site_A": 0.53, "guest_to_neighbours_A": {"Mo": [2.31, 2.44, 2.44], "Si": [2.73, 2.9, 2.94, 3.12, 3.14, 3.22, 3.27, 3.33]}, "guest_Voronoi_volume_A3": 16.4, "largest_move_of_the_host_A": 0.35, "guest_Bader_charge_e": -0.69, "segregation_energy_eV": -2.09}}, {"form": "in place of Si, 1.6 Å from the plane", "such_places_per_nm2": 3.69, "r²SCAN": {"site_without_the_guest": {"neighbours": "6 Si at a mean 2.61 Å and 4 Mo at a mean 2.60 Å", "Voronoi_volume_A3": 13.4}, "guest_to_neighbours_A": {"Mo": [2.39, 2.51, 2.59], "Si": [2.58, 2.58, 2.66, 2.92, 2.93, 2.93, 3.04]}, "guest_Voronoi_volume_A3": 14.9, "largest_move_of_the_host_A": 0.32, "guest_Bader_charge_e": -0.75, "segregation_energy_eV": -1.58}}, {"form": "in place of Si, 0.3 Å from the plane", "such_places_per_nm2": 3.69, "r²SCAN": {"site_without_the_guest": {"neighbours": "5 Si at a mean 2.47 Å and 3 Mo at a mean 2.55 Å", "Voronoi_volume_A3": 13.2}, "guest_off_that_site_A": 1.45, "guest_to_neighbours_A": {"Mo": [2.28, 2.38, 2.48], "Si": [2.5, 2.83]}, "guest_Voronoi_volume_A3": 16.3, "largest_move_of_the_host_A": 1.34, "guest_Bader_charge_e": -0.71, "segregation_energy_eV": -1.38}}, {"form": "in place of Si, 2.0 Å from the plane", "such_places_per_nm2": 3.69, "r²SCAN": {"site_without_the_guest": {"neighbours": "5 Mo at a mean 2.62 Å and 8 Si at a mean 2.91 Å", "Voronoi_volume_A3": 14.4}, "guest_off_that_site_A": 0.44, "guest_to_neighbours_A": {"Mo": [2.39, 2.46, 2.47, 2.6], "Si": [2.98, 2.99, 3.0, 3.0, 3.0, 3.06, 3.26, 3.27, 3.28, 3.3]}, "guest_Voronoi_volume_A3": 15.5, "largest_move_of_the_host_A": 0.14, "guest_Bader_charge_e": -0.7, "segregation_energy_eV": -1.24}}, {"form": "in place of Si, 0.7 Å from the plane", "such_places_per_nm2": 3.69, "r²SCAN": {"site_without_the_guest": {"neighbours": "6 Si at a mean 2.61 Å and 4 Mo at a mean 2.59 Å", "Voronoi_volume_A3": 13.4}, "guest_to_neighbours_A": {"Mo": [2.42, 2.43, 2.54], "Si": [2.53, 2.58, 2.64, 2.68, 2.71, 3.04, 3.09]}, "guest_Voronoi_volume_A3": 14.3, "largest_move_of_the_host_A": 0.25, "guest_Bader_charge_e": -0.77, "segregation_energy_eV": -1.12}}, {"form": "in place of Si, 2.5 Å from the plane", "such_places_per_nm2": 3.69, "r²SCAN": {"site_without_the_guest": {"neighbours": "5 Mo at a mean 2.62 Å and 9 Si at a mean 2.86 Å", "Voronoi_volume_A3": 13.4}, "guest_off_that_site_A": 0.75, "guest_to_neighbours_A": {"Mo": [2.43, 2.43, 2.45, 2.48], "Si": [2.98, 3.04, 3.04, 3.07, 3.11, 3.16, 3.25, 3.28, 3.35, 3.55, 3.66]}, "guest_Voronoi_volume_A3": 15.9, "largest_move_of_the_host_A": 1.31, "guest_Bader_charge_e": -0.72, "segregation_energy_eV": -0.75}}, {"form": "in place of Si, 1.1 Å from the plane (the tightest site)", "such_places_per_nm2": 3.69, "r²SCAN": {"site_without_the_guest": {"neighbours": "5 Si at a mean 2.57 Å and 5 Mo at a mean 2.61 Å", "Voronoi_volume_A3": 13.1}, "guest_off_that_site_A": 0.69, "guest_to_neighbours_A": {"Si": [2.34, 2.86], "Mo": [2.45, 2.48, 2.56]}, "guest_Voronoi_volume_A3": 16.2, "largest_move_of_the_host_A": 1.57, "guest_Bader_charge_e": -0.77, "segregation_energy_eV": -0.33}}], "lowest_form": {"segregation_energy_eV": {"r²SCAN": -2.09, "PBEsol": -1.76, "RPBE": -1.83}, "agreement": "The methods agree on the sign. In r²SCAN, PBEsol and RPBE the boundary binds the guest. They span 0.33 eV, or 16% of the largest."}, "cohesion": {"method": "The cell is parted at the weakest cut that was found for the clean boundary (others may be as weak) by 13 Å of vacuum, with a dipole correction, and relaxed. The change in the work of separation is the guest's energy on the faces less that in its lowest form at the boundary (Rice and Wang's measure), so a positive one strengthens it and a negative one embrittles it. This is ideal brittle parting, with no plasticity, and it matters only as far as the guest gathers there. r²SCAN relaxed 3 of the potential's forms on the faces.", "lab_check": "Too few measurements could be compared to pass or fail our changes to cohesion in conducting compounds. r²SCAN had the right sign for 0 of 2 guests that mechanical tests find to strengthen NiAl's boundaries, or for 2 of 2 with the guest left where the cut finds it. No other compound was checked.", "doubts": ["Some of these results are doubtful; see the notes after them."], "with_the_guest_in_its_lowest_form_on_or_just_under_either_face": {"form": "1.9 Å beyond the outermost plane of a face that ends in Mo and Si, with one Si site left empty 2.8 Å away", "r²SCAN": {"site_without_the_guest": {"neighbours": "4 Si at a mean 2.62 Å and 2 Mo at a mean 2.52 Å"}, "guest_off_that_site_A": 2.77, "guest_to_neighbours_A": {"Mo": [2.29]}, "largest_move_of_the_host_A": 0.17, "guest_Bader_charge_e": -0.57, "change_in_work_function_eV": 0.8, "segregation_energy_eV": -6.34}, "change_in_work_of_separation_eV_per_guest": {"r²SCAN": -4.25, "PBEsol": -3.78, "RPBE": -4.18}, "at_this_coverage": {"r²SCAN": {"J_m2": -0.84, "percent_of_the_clean_work": -23.6}}, "agreement": "The methods agree on the sign. In r²SCAN, PBEsol and RPBE it lowers the work of separation of the boundary. They span 0.47 eV, or 11% of the largest."}, "with_the_guest_left_where_that_cut_finds_it": {"form": "1.9 Å beyond the outermost plane of a face that ends in Mo and Si, with one Si site left empty on the other face", "r²SCAN": {"site_without_the_guest": {"neighbours": "4 Si at a mean 2.62 Å and 2 Mo at a mean 2.50 Å"}, "guest_to_neighbours_A": {"Mo": [2.35], "Si": [3.17, 3.78, 3.79]}, "largest_move_of_the_host_A": 0.35, "guest_Bader_charge_e": -0.6, "change_in_work_function_eV": 0.82, "segregation_energy_eV": -5.85}, "change_in_work_of_separation_eV_per_guest": {"r²SCAN": -3.76, "PBEsol": -3.42, "RPBE": -3.76}, "at_this_coverage": {"r²SCAN": {"J_m2": -0.74, "percent_of_the_clean_work": -20.9}}, "agreement": "The methods agree on the sign. In r²SCAN, PBEsol and RPBE it lowers the work of this parting, which isn't the easiest. They span 0.34 eV, or 9% of the largest."}, "notes_on_the_results": {"doubts": ["In r²SCAN, on the faces, the cell without the guest is magnetic, which may be an artefact.", "So its faces are metastable, and the value of a guest that disturbs them is unsure by up to about 0.4 eV."]}}, "structure": {"about": "The lowest form at the boundary, relaxed in r²SCAN, in Å, from the guest outwards. The boundary is normal to z.", "cell": [[6.792, -5.982, 0.0], [6.792, 5.982, 0.0], [0.0, 0.0, 24.034]], "atoms": "Cl 0.00 0.00 0.00; Mo -1.31 0.58 -1.81; Mo 0.63 2.35 -0.09; Mo -1.78 0.61 1.55; Si 2.48 -1.12 -0.19; Si -2.57 -1.23 -0.54; Si 0.51 1.45 2.51; Si 0.52 -2.86 1.14; Si 0.97 1.33 -2.67; Si -1.72 -1.89 1.97; Mo 2.78 0.69 1.54; Si 0.75 -2.92 -1.28; Mo 0.52 -1.10 3.05; Si -1.28 -2.04 -2.31; Mo 0.91 -1.18 -3.23; Si -1.61 3.01 -1.32; Mo 3.24 0.55 -1.74; Si -1.75 3.14 1.10; Mo -1.60 -3.56 -0.10; Si 2.75 -1.90 2.05; Si -4.20 -0.07 0.51; Si 2.89 2.92 -1.31; Si -1.75 -0.22 3.95; Si 2.78 3.16 1.09; Si 3.16 -1.99 -2.27; Si -1.35 -0.31 -4.18; Si 0.53 4.04 2.00; Si -1.76 2.32 3.50; Si -1.34 2.25 -3.72; Mo -3.91 2.43 -0.05; Si -3.62 1.35 -2.57; Si 0.94 3.99 -2.26; Si -0.09 4.77 -0.32; Si 2.78 -0.21 3.96; Si 4.88 -0.04 0.41; Mo -3.62 -1.19 -3.16; Si -4.02 1.50 2.47; Si 0.51 0.65 4.97; Si 2.78 2.35 3.50; Si 0.50 -3.65 3.51; Mo -4.03 -1.06 2.94; Si 3.19 -0.31 -4.16; Si 0.93 0.55 -5.16; Si 0.93 -3.75 -3.68; Si 3.22 2.23 -3.70; Si -1.32 -4.65 -2.58; Mo 0.51 3.20 4.44; Mo -1.77 -2.78 4.44; Mo 0.46 -5.33 1.51; Mo -1.34 -2.90 -4.65; Mo 0.93 3.09 -4.64; Si 0.51 -1.92 5.42; Si 5.01 1.49 2.46; Mo -1.35 4.79 -3.20; Mo 2.77 -2.78 4.46; Mo 5.04 -1.08 2.96; Si 0.93 -2.03 -5.62; Mo -5.85 0.60 -1.68; Si -3.61 0.55 -5.13; Mo 3.18 -2.89 -4.65; Mo -1.77 1.49 5.92; Si -4.02 0.65 4.95; Mo -1.34 1.39 -6.14; Mo 2.77 1.50 5.93; Si -1.76 -1.08 6.45; Si -1.34 -1.18 -6.64; Si -3.60 -2.03 -5.60; Si -1.34 3.96 -5.61; Si -1.76 4.06 5.42; Si -4.02 -1.92 5.42; Mo 3.20 1.39 -6.14; Si 5.03 0.65 4.95; Si 2.77 -1.08 6.45; Si -5.87 -0.30 -4.12; Si 0.50 2.34 6.92; Si -6.29 -0.22 3.94; Mo 0.51 -0.21 7.42; Mo 0.50 -4.49 5.92; Si 3.19 -1.18 -6.63; Si 0.93 2.23 -7.10; Si 5.46 0.54 -5.14; Mo 0.93 -0.33 -7.62; Mo 0.93 -4.60 -6.13; Si -1.76 -3.64 6.91; Si 0.50 4.90 6.45; Si -1.34 -3.76 -7.10; Si 0.93 4.80 -6.63; Si -3.61 2.23 -7.10; Si -4.03 2.34 6.92; Si 0.50 -2.80 7.91; Mo -3.60 -0.33 -7.60; Mo -4.02 -0.20 7.40; Si -1.77 0.66 8.35; Si 0.92 -2.89 -8.11; Si -1.34 0.54 -8.55; Si -1.76 3.19 7.91; Si -1.34 3.09 -8.11; Si 2.76 0.66 8.35; Mo 5.04 -0.20 7.41; Si 2.77 3.19 7.91; Si 3.19 0.54 -8.55; Mo -1.75 -1.91 8.85; Si 3.18 3.09 -8.11; Mo 5.46 -0.33 -7.61; Mo -1.34 -2.03 -9.09; Mo 2.78 -1.91 8.85; Si 0.50 1.56 9.45; Si 0.93 1.39 -9.59; Mo 0.51 4.07 8.85; Si 0.47 -1.10 9.76; Mo 3.18 -2.03 -9.09; Si 0.50 -5.33 8.35; Mo 0.92 3.95 -9.08; Si 0.89 -1.19 -10.04; Si -3.60 1.39 -9.59; Si -5.87 0.54 -8.55; Si -4.03 1.56 9.45; Si -1.76 -4.42 9.45; Si -4.06 -1.10 9.76; Si -1.33 -4.59 -9.59; Mo -1.79 2.30 10.34; Si -3.64 -1.19 -10.04; Si -1.55 -0.12 10.72; Mo -1.30 2.22 -10.53; Mo 2.74 2.30 10.34; Mo 0.48 -3.68 10.34; Si -1.36 -0.29 -10.94; Si 5.00 -1.10 9.76; Si 2.98 -0.12 10.72; Mo 0.96 -3.76 -10.53; Mo 3.23 2.22 -10.53; Si 3.16 -0.29 -10.94; Si 5.42 -1.19 -10.04; Si 1.52 -1.91 11.69; Mo 0.77 0.49 11.94; Si 1.10 2.96 -11.61; Si -1.16 -3.02 -11.61; Si -3.01 -1.91 11.69; Si -6.08 -0.12 10.72; Si -0.75 4.07 11.69; Si -5.89 -0.29 -10.94; Si -3.42 2.96 -11.61; Mo -3.76 0.49 11.94; Mo 5.30 0.49 11.94"}, "run_times": ["relaxations with the learned potential PET-MAD, which propose the guest's sites, 3 runs (81 to 144 atoms): 35 to 546 s each on 16 vCPUs (AMD EPYC).", "r²SCAN relaxation, 20 runs (81 to 144 atoms): 65 to 4,683 s each on 8 vCPUs (AMD EPYC, Intel Xeon).", "r²SCAN single point, with a search for lower electronic states, in the DFT code, 4 runs (81 atoms): 231 to 364 s each on 8 vCPUs (AMD EPYC).", "PBEsol stresses of the perfect crystal, for its lattice, in the DFT code (3 atoms): 20 s on 16 vCPUs (AMD EPYC).", "PBEsol single point, with a search for lower electronic states, in the DFT code, 4 runs (81 atoms): 127 to 183 s each on 8 vCPUs (AMD EPYC).", "RPBE stresses of the perfect crystal, for its lattice, in the DFT code (3 atoms): 19 s on 16 vCPUs (AMD EPYC).", "RPBE single point, with a search for lower electronic states, in the DFT code, 4 runs (81 atoms): 148 to 352 s each on 8 vCPUs (AMD EPYC, Intel Xeon).", "r²SCAN single point, with a search for lower electronic states, in the DFT code, 5 runs (144 to 432 atoms): 26 to 87 s each on one H100.", "r²SCAN single point, with a search for lower electronic states, in the DFT code, 7 runs (144 atoms): 457 to 841 s each on 16 vCPUs (AMD EPYC, Intel Xeon).", "PBEsol single point, with a search for lower electronic states, in the DFT code, 4 runs (144 atoms): 20 to 37 s each on one H200.", "RPBE single point, with a search for lower electronic states, in the DFT code, 4 runs (144 atoms): 16 to 52 s each on one H200.", "r²SCAN relaxation, in which at least one calculation stopped for want of memory, 2 runs: 3,036 to 3,384 s each on 8 vCPUs (AMD EPYC).", "r²SCAN relaxation, 2 runs (144 to 432 atoms): 22 to 38 s each on one H100.", "r²SCAN relaxation (144 atoms): 42 s on one H200.", "r²SCAN single point, with a search for lower electronic states, in the DFT code (144 atoms): 77 s on one H200.", "PBEsol single point, with a search for lower electronic states, in the DFT code, 3 runs (144 to 432 atoms): 21 to 38 s each on one H100.", "RPBE single point, with a search for lower electronic states, in the DFT code, 3 runs (144 to 432 atoms): 23 to 50 s each on one H100.", "rev-vdW-DF2 stresses of the perfect crystal, for its lattice, in the DFT code (3 atoms): 36 s on 16 vCPUs (Intel Xeon).", "rev-vdW-DF2 single point, with a search for lower electronic states, in the DFT code, 2 runs (81 atoms): 102 to 119 s each on 8 vCPUs (AMD EPYC).", "rev-vdW-DF2 single point, with a search for lower electronic states, in the DFT code, 2 runs (432 atoms): 25 to 34 s each on one H100."]}